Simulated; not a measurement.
{"formula": "RaSrCo2O6", "space_group": "Amm2", "property": "electric field gradients and quadrupole couplings", "method": {"name": "r²SCAN+U (U = 2.3 eV on Co)", "program": "dft", "known_error": "In our tests on 74 crystals, none a known magnet or with a U, 83 quadrupole couplings lay typically 10% from the measured ones, but small ones can be far off, and in four salts with nearly degenerate d orbitals Fe's Mössbauer splittings were mostly 1.6 to 3 times too large."}, "notes": ["The gradients are for atoms at rest. Vzz is the tensor's principal value of largest size. A coupling is the size of eQVzz/h, for the isotope's tabulated quadrupole moment Q (Stone, IAEA, INDC(NDS)-0833, 2021). A site's number counts its element's sites in the structure's order.", "We haven't compared a gradient at Ra with measurement, so the known error doesn't cover it.", "The gradients are those of the magnetic state, whose order, uneven filling of the orbitals or slight distortion can give a site a gradient or an asymmetry that the structure's symmetry forbids. Where it makes a site's atoms differ, the largest is given. An NQR line leaves out the hyperfine field of that order, which would split it.", "The values leave out spin–orbit coupling.", "The remaining notes are on the crystal's structure and ground state.", "Nearly all the compounds of Ra from which the hull is built are copies of like elements' compounds, so a missing competing phase is likelier than usual.", "In our tests on oxides, the gap in r²SCAN with a U missed measured ones by 0.5 eV on average, and was about as often too wide as too narrow.", "r²SCAN+U can choose the wrong magnetic order, or give one to a crystal that really has none.", "With a U, an order of the d orbitals can distort a crystal far more than it really does."], "caution": "Some of these results are doubtful; see the notes after them.", "structure": {"cell": {"a": 4.752, "b": 5.643, "c": 9.755}, "sites": [["Ra", "2a", 0, 0, 0], ["Sr", "2b", 0.5, 0, 0.3338], ["Co", "4c", 0.2494, 0, 0.6657], ["O", "2a", 0, 0, 0.5147], ["O", "2b", 0.5, 0, 0.8149], ["O", "4d", 0, 0.2217, 0.7406], ["O", "4e", 0.5, 0.2209, 0.5919]], "relaxed_in": "r²SCAN+U (U = 2.3 eV on Co)", "starting_structure": "a guess, made by putting other elements into another crystal's structure, with its cell estimated from like compounds, by learned potentials and a fit to DFT's volumes"}, "values": {"sites": {"Ra": {"Vzz_1e21_V_per_m2": 31.1, "asymmetry": 0.28}, "Sr": {"Vzz_1e21_V_per_m2": 5.31, "asymmetry": 0.13, "isotope": "87Sr", "quadrupole_coupling_size_MHz": 39.1, "highest_NQR_line_MHz": 6.52}, "Co": {"Vzz_1e21_V_per_m2": -12.7, "asymmetry": 0.91, "Vzz_axis": "along b", "isotope": "59Co", "quadrupole_coupling_size_MHz": 129, "highest_NQR_line_MHz": 25.3}, "O1": {"Vzz_1e21_V_per_m2": -13.6, "asymmetry": 0.19, "isotope": "17O", "quadrupole_coupling_size_MHz": 8.44, "highest_NQR_line_MHz": 2.51}, "O2": {"Vzz_1e21_V_per_m2": -11.5, "asymmetry": 0.24, "isotope": "17O", "quadrupole_coupling_size_MHz": 7.09, "highest_NQR_line_MHz": 2.1}, "O3": {"Vzz_1e21_V_per_m2": -10.3, "asymmetry": 0.0, "isotope": "17O", "quadrupole_coupling_size_MHz": 6.41, "highest_NQR_line_MHz": 1.92}, "O4": {"Vzz_1e21_V_per_m2": -8.88, "asymmetry": 0.01, "isotope": "17O", "quadrupole_coupling_size_MHz": 5.49, "highest_NQR_line_MHz": 1.65}}}, "ground_state": {"method": "r²SCAN+U", "program": "dft", "energy_above_hull_meV_per_atom": 38, "magnetic_order": "antiferromagnetic", "kind_of_order_is_decided_in_this_method": false}, "notes_on_the_results": {"notes": ["By Löwdin's projections, Co's d orbitals hold 7.13 electrons, and dxy + dx²−y² − (dxz + dyz)/2 − dz² is −0.43, with z along the axis of Vzz. These counts move charge from anions to cations, so they compare only between sites with like neighbours, and to about 0.03 electron. A positive imbalance makes Vzz more positive, but uneven p orbitals, which aren't counted, often outweigh it.", "Where the asymmetry is near 1, Vzz's sign and axis say little.", "The remaining notes are on the crystal's structure and ground state.", "The crystal's structure is within 0.1 Å of space group P-6m2.", "The crystal's relaxation began in space group P-6m2 with 10 atoms in the primitive cell, and didn't keep that symmetry.", "The magnetic order is undecided, since the lowest states are too close to rank with confidence.", "The gap depends on the order: in r²SCAN+U and on the same k-points, another state, with a net moment of 2.0 μB per formula unit, has a gap that is 0.10 eV narrower.", "The electrons with a U may settle in several states, and this is the lowest that a search found in this cell."]}, "run_times": {"this_property": ["r²SCAN+U single point with electric field gradients (20 atoms, 192 k-points, spin-polarised): 2.6 min on 16 vCPUs (Intel Xeon).", "r²SCAN+U single point (20 atoms, 192 k-points, spin-polarised): 3.0 min on 16 vCPUs (Intel Xeon).", "Together these used 90 vCPU-minutes."]}}